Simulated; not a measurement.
{"formula": "Ca3Ir2Sn4", "space_group": "C2/m", "property": "electric field gradients and quadrupole couplings", "method": {"name": "r²SCAN", "program": "dft", "known_error": "These runs use's own PAW data, which differ from the ground state's."}, "notes": ["The gradients are for atoms at rest. Vzz is the tensor's principal value of largest size. A coupling is the size of eQVzz/h, for the isotope's tabulated quadrupole moment Q (Stone, IAEA, INDC(NDS)-0833, 2021). A site's number counts its element's sites in the structure's order.", "Spin–orbit coupling is left out, which can move the gradients at and beside Ir and Sn. In our tests it moved some heavy elements' by next to nothing, and Bi's in Bi₂Se₃ by over half."], "caution": "Some of these results are doubtful; see the notes after them.", "values": {"sites": {"Ca1": {"Vzz_1e21_V_per_m2": 0.91, "asymmetry": 0.07, "isotope": "43Ca", "quadrupole_coupling_size_MHz": 0.896, "highest_NQR_line_MHz": 0.192}, "Ca2": {"Vzz_1e21_V_per_m2": -2.09, "asymmetry": 0.18, "isotope": "43Ca", "quadrupole_coupling_size_MHz": 2.07, "highest_NQR_line_MHz": 0.441}, "Ir": {"Vzz_1e21_V_per_m2": 17.5, "asymmetry": 0.26, "Vzz_axis": "towards a neighbouring Sn", "isotope": "191Ir", "quadrupole_coupling_size_MHz": 345, "highest_NQR_line_MHz": 174}, "Sn1": {"Vzz_1e21_V_per_m2": -20.6, "asymmetry": 0.19}, "Sn2": {"Vzz_1e21_V_per_m2": 16.0, "asymmetry": 0.78}}}, "structure": {"cell": {"a": 11.154, "b": 4.681, "c": 9.1, "beta": 108.85}, "sites": [["Ca", "2a", 0, 0, 0], ["Ca", "4i", 0.3804, 0, 0.3138], ["Ir", "4i", 0.3381, 0, 0.6744], ["Sn", "4i", 0.1199, 0, 0.4252], ["Sn", "4i", 0.2844, 0, 0.9265]], "relaxed_in": "r²SCAN", "starting_structure": "a calculated one from the Alexandria database"}, "ground_state": {"method": "r²SCAN", "program": "dft", "energy_above_hull_meV_per_atom": 75, "magnetic_order": "none"}, "notes_on_the_results": {"notes": ["By Löwdin's projections in the DFT code, Ir's d orbitals hold 8.28 electrons, and dxy + dx²−y² − (dxz + dyz)/2 − dz² is −0.05, with z along the axis of Vzz. These counts move charge from anions to cations, so they compare only between sites with like neighbours, and to about 0.03 electron. A positive imbalance makes Vzz more positive, but uneven p orbitals, which aren't counted, often outweigh it.", "The gradient at Ir is less sure than the known error says.", "At Ca1, Ca2, Sn1 and Sn2, a coarser mesh of k-points may change the gradient by up to a quarter, or by 0.04 × 10²¹ V/m² where it is small.", "The remaining notes are on the crystal's structure and ground state.", "Started from a learned potential's guess instead, DFT relaxes the crystal into another form, with space group C2/m and 22.79 Å³ per atom, which is 20 meV per atom lower, and which the energy above the hull doesn't count."]}, "run_times": {"this_property": ["r²SCAN single point with electric field gradients (9 atoms, 1,920 k-points): 2.2 min on 16 vCPUs (Intel Xeon).", "r²SCAN single point with electric field gradients on a coarser k-mesh as a check (9 atoms, 972 k-points): 4.5 min on 4 vCPUs (Intel Xeon).", "r²SCAN single point (9 atoms, 480 k-points): 15 s on 16 vCPUs (AMD EPYC).", "Together these used 58 vCPU-minutes."]}}